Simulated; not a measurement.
{"formula": "Ba4AgInO", "space_group": "Cmcm", "property": "electric field gradients and quadrupole couplings", "method": {"name": "r²SCAN", "program": "dft", "known_error": "These runs use the DFT code's usual PAW data, as the ground state did."}, "notes": ["The gradients are for atoms at rest. Vzz is the tensor's principal value of largest size. A coupling is the size of eQVzz/h, for the isotope's tabulated quadrupole moment Q (Stone, IAEA, INDC(NDS)-0833, 2021). A site's number counts its element's sites in the structure's order.", "Spin–orbit coupling is left out, which can move the gradients at and beside In. In our tests it moved some heavy elements' by next to nothing, and Bi's in Bi₂Se₃ by over half.", "At Ba1, Ba2, Ba3, Ag and O, a coarser mesh of k-points may change the gradient by up to a quarter, or by 0.04 × 10²¹ V/m² where it is small.", "The gradients are those of the magnetic state, whose order, uneven filling of the orbitals or slight distortion can give a site a gradient or an asymmetry that the structure's symmetry forbids. Where it makes a site's atoms differ, the largest is given. An NQR line leaves out the hyperfine field of that order, which would split it."], "caution": "Some of these results are doubtful; see the notes after them.", "values": {"sites": {"Ba1": {"Vzz_1e21_V_per_m2": -9.8, "asymmetry": 0.67, "isotope": "137Ba", "quadrupole_coupling_size_MHz": 55.9, "highest_NQR_line_MHz": 30.0}, "Ba2": {"Vzz_1e21_V_per_m2": 13.5, "asymmetry": 0.93, "isotope": "137Ba", "quadrupole_coupling_size_MHz": 77.3, "highest_NQR_line_MHz": 43.9}, "Ba3": {"Vzz_1e21_V_per_m2": -21.0, "asymmetry": 0.42, "isotope": "137Ba", "quadrupole_coupling_size_MHz": 120, "highest_NQR_line_MHz": 61.6}, "Ag": {"Vzz_1e21_V_per_m2": -7.01, "asymmetry": 0.24}, "In": {"Vzz_1e21_V_per_m2": 4.34, "asymmetry": 0.67, "Vzz_axis": "along b (towards a neighbouring Ba)", "isotope": "115In", "quadrupole_coupling_size_MHz": 80.9, "highest_NQR_line_MHz": 13.0}, "O": {"Vzz_1e21_V_per_m2": 2.48, "asymmetry": 0.16, "isotope": "17O", "quadrupole_coupling_size_MHz": 1.53, "highest_NQR_line_MHz": 0.458}}}, "structure": {"cell": {"a": 7.427, "b": 18.442, "c": 7.616}, "sites": [["Ba", "4c", 0, 0.065, 0.25], ["Ba", "4c", 0, 0.4154, 0.25], ["Ba", "8d", 0.25, 0.25, 0], ["Ag", "4c", 0, 0.8794, 0.25], ["In", "4c", 0, 0.6135, 0.25], ["O", "4c", 0, 0.2732, 0.25]], "relaxed_in": "r²SCAN", "starting_structure": "a calculated one from the Alexandria database"}, "ground_state": {"method": "r²SCAN", "program": "dft", "energy_above_hull_meV_per_atom": 98, "magnetic_order": "ferromagnetic", "kind_of_order_is_decided_in_this_method": false}, "notes_on_the_results": {"notes": ["Where the asymmetry is near 1, Vzz's sign and axis say little.", "The remaining notes are on the crystal's structure and ground state.", "The magnetic order is undecided, since no order with opposed spins was tried. DFT often gives a metal weak moments that the real one lacks, so this one's may not be real."]}, "run_times": {"this_property": ["r²SCAN single point with electric field gradients (14 atoms, 420 k-points, spin-polarised): 4.1 min on 16 vCPUs (Intel Xeon).", "r²SCAN single point with electric field gradients on a coarser k-mesh as a check (14 atoms, 200 k-points, spin-polarised): 6.5 min on 4 vCPUs (Intel Xeon).", "Together these used 91 vCPU-minutes."]}}